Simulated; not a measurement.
{"subject": "anatase TiO₂ with Cl on 1.56% of the O sites (9.1×10²⁰ cm⁻³)", "series": ["Dopants on 1.56% of the O sites of anatase TiO₂ (9.1×10²⁰ cm⁻³)", "Cl on O in anatase TiO₂"], "host": {"name": "anatase TiO₂", "space_group": "I4_1/amd", "conventional_vectors_ang": {"a": [3.778, 0.0, 0.0], "b": [0.0, 3.778, 0.0], "c": [0.0, 0.0, 9.58]}, "about": "Its lattice was relaxed beforehand in our DFT code, with r²SCAN.", "conduction_edge_at": "Γ", "valence_edge_at": "0.86 of the way from Γ to X"}, "cell": {"about": "One neutral dopant in a periodic cell with the undoped lattice, so the dopants form an ordered array, all of them substitutional, with no pairs, clusters or compensating defects. It doesn't show whether so much can be dissolved, or how much of it would be active in a real sample. In particular, one neutral dopant can't form a negative DX centre by taking another's electron.", "formula": "Ti32O63Cl", "nearest_dopants_apart_ang": 10.7, "vectors_ang": [[-7.555, -7.555, 0.0], [7.555, -7.555, 0.0], [0.0, -7.555, 9.58]]}, "structure": {"method": "r²SCAN in VASP 6.6.1 (our patched build), on a k-mesh of 3×3×3, through Γ, with our own optimiser. PBEsol first relaxed 6 starts with no symmetry in a cell of 96 atoms: the dopant on its site, with its neighbours moved out or in, with a bond broken in either of two ways, and shaken. r²SCAN then relaxed the lowest few there, each with the symmetry that it nearly had, and the best once more with no symmetry and a bond stretched. A form with less symmetry is taken only if it's lower by about 0.03 eV. In r²SCAN, a dopant whose valence differs from the replaced atom's began with a moment, and unless one is given lost it, or was lower without it. A hybrid's own relaxation, which wasn't run, might trap a carrier that this leaves free.", "site": "O site, beside 3 Ti", "point_group": "m", "keeps_the_site's_symmetry": false, "dopant's_move_ang": 0.73, "bonds_ang": ["Ti 2.311", "Ti 2.311", "Ti 2.494"], "the_replaced_atom's_bonds_ang": ["Ti 1.932", "Ti 1.932", "Ti 1.988"], "atoms_near_the_dopant_ang": ["Cl 0.000 0.000 0.000", "Ti -0.700 2.197 0.164", "Ti -0.700 -2.197 0.164", "Ti -0.672 0.000 -2.402", "O 1.265 2.238 0.542", "O 1.265 -2.238 0.542", "O -0.698 1.882 -1.816", "O -0.698 -1.882 -1.816", "O -0.659 -2.016 2.108", "O -0.659 2.015 2.108", "O 2.979 0.000 -0.295", "O 1.236 0.000 -2.748", "O 1.172 0.000 2.858", "O -2.518 1.834 0.491", "O -2.518 -1.834 0.491", "Ti 1.253 -1.923 2.499", "Ti 1.253 1.923 2.499", "Ti 3.099 -1.909 0.099", "Ti 3.099 1.909 0.099", "O -2.553 0.000 -2.704", "O -2.495 0.000 2.881", "Ti 3.108 0.000 -2.289", "O -0.775 3.905 -0.351", "O -0.775 -3.905 -0.351", "Ti -2.550 1.884 2.501", "Ti -2.550 -1.884 2.501", "O 3.115 1.885 -1.881", "O 3.115 -1.885 -1.881", "O 3.124 1.822 2.096", "O 3.124 -1.823 2.096"], "other_forms": [{"energy_over_it_eV": 0.12, "site": "O site, beside 3 Ti", "point_group": "mm2", "keeps_the_site's_symmetry": true, "dopant's_move_ang": 0.44, "bonds_ang": ["Ti 2.266", "Ti 2.266", "Ti 2.481"]}], "notes": ["Another site or form lies close, and the other methods might prefer it."]}, "lattice_strain": {"method": "r²SCAN in VASP 6.6.1 (our patched build): the doped cell's stress, less the undoped cell's and corrected for the plane waves' cutoff and the forces left on its atoms, over the host's stiffness. This is the strain that would free the cell, to first order, averaged over the dopant's orientations. It includes the free carriers' own effect. The bands below are at the undoped lattice, and the gap's further change is the undoped host's under this strain, in r²SCAN.", "known_error": "Against measured lattices, for 17 dopants in Si, Ge, diamond, GaAs, GaSb and two oxides, the median error in the strain over the dopants' density was 0.25 Å³, or 9%, with every sign right, which passed our check. In those oxides, Nb's in SrTiO₃ was 1% too large, and Sn's in In₂O₃ 37% too small. It has no layered host.", "mean_linear_strain_percent": 0.261, "by_axis_percent": {"across c": 0.474, "along c": -0.166}, "linear_strain_over_the_dopants'_density_ang3": 2.85, "gap's_further_change_eV": -0.035}, "bands": {"method": "Each method is a self-consistent run in VASP 6.6.1 (our patched build) on the structure above, with a Gaussian smearing of 0.08 eV and no spin–orbit coupling. Our own script unfolds its orbitals by projecting them on the host's Bloch states. A doped cell's band edge is where most of the weight of the host's edge state has gone, so the dopant's own states may lie in the gap beyond it. Where the dopant splits degenerate states, an edge or valley is the mean of those that fold onto one k-point of the cell. Changes are from the same cell with no dopant, and an edge's own shift is against the mean potential at the cores of the host's atoms beyond the dopant's neighbours. A share on an atom is that of the weight within all the atoms' spheres. Carriers count as free where over half of their orbital (or 35%, if that gives a whole number of them) lies on the host's few states nearest the edge, or nearly all on its nearest dozen, and the edge itself holds some. Two filled orbitals that share one such state evenly count as one. The plane waves reach 430 eV, with the PAW files Cl_GW, O_GW and Ti_sv. The undoped host's Fermi surface for that many carriers comes from fine k-meshes of its primitive cell, in the same method, at 0 K, and gives the rigid bands' values. The unfolded band's shift and slope at 4 pairs of k-points then give the values with the dopant, and those with the same carriers in a uniform background in its place. Those points lie away from the array's Bragg planes, on HSE06's surface for the nearest of 0.5, 1, 2 or 3 carriers in the cell. An ordered array also slows an orbital just by mixing in the host's states that it folds nearby, as a random alloy wouldn't. So the slope is divided by that which the same mixture of up to 14 of the nearest would have in the rigid bands. The Fermi level and the edges keep the array's repulsion between those states, except among nearly level ones, whose mean is taken. The optical mass is ne²/ε₀ωp², with ωp unscreened, so a measured plasma edge lies lower by about √ε∞. It has no enhancement by phonons. None of these functionals has the carriers' dynamical screening, which narrows a real doped crystal's gap, and only the hybrid has part of their exchange. The array folds host states near the conduction edge onto each other, and the dopant's self-consistent potential mixes them. The scattering potential is the root-mean-square matrix element between those that first become nearly level, about 0.12 eV from the edge and 0.66 Å⁻¹ apart, times the cell's volume. Where a second band is nearly level at the same wavevector, the mean includes the element with it too, which may be zero by symmetry. In the Born approximation the rate of scattering between them goes as its square. It isn't a mobility, and says nothing of scattering between other states. It's left out where the dopant mixes them strongly with further levels.", "known_error": "The masses missed our check against measured plasma energies: for 10 pairs of host and dopant, HSE06's median error was 32%, and the meta-GGAs' 19 to 34%. In HSE06, Mo in In₂O₃ got no mass, and counts as a miss. P in Ge was within 1%, Sn in In₂O₃ about 10% too light, C in GaAs 45% too heavy, and Nb in SrTiO₃ 65% too light. Two labs' masses for Al in ZnO themselves differ by a factor of 1.8. The rise of the absorption edge, or of the Fermi level over the valence edge, missed our check: for 10 donors in oxides and GaN, HSE06's was always above the measured one, by a median of 0.24 eV, or 82%, and the meta-GGAs' by 0.23 to 0.29 eV. It had the right order in 39 of the 41 pairs of one lab's samples that differ by over 0.05 eV. The gap's narrowing by carriers missed our check: for Si in β-Ga₂O₃ and Zn in GaAs, HSE06 gave only about 12% of that inferred from measurements, and the meta-GGAs about 5%. In our tests on F in ZnO and Al in Si, a cutoff of 620 eV with finer grids moved the meta-GGAs' change of gap, Fermi level and mass by at most 1%. For Al in 54 atoms of Si, a finer k-mesh moved HSE06's by 3%, 1% and under 1%. The array's shape matters. For 147 dopants in two shapes of cell, scaled to one concentration, r²SCAN's change of gap differed by a median of 0.012 eV (28% of it), and for one in ten by over 0.04 eV, or more than its own size. Between two shapes of cell, for 120 donors and acceptors in r²SCAN, the dopant's effect on the Fermi level differed by a median of 0.006 eV (2% of its depth), and for one in ten by over 0.04 eV (9%). Its effect on the mass differed by under 4% of the mass for nine in ten.", "r²SCAN, a meta-GGA": {"k_mesh": "4×4×4, shifted off Γ", "spin": "It was run without spin.", "outcome": "Each dopant gives 1 free electron to the host's conduction band, or 9.1×10²⁰ cm⁻³.", "undoped_gap_eV": 2.548, "gap_change_eV": 0.105, "conduction_edge": {"shift_eV": 0.054, "weight_kept_percent": 94, "on_the_dopant_percent": 0.1}, "valence_edge": {"shift_eV": -0.051, "weight_kept_percent": 91, "on_the_dopant_percent": 0.8, "split_between": [{"shift_eV": -0.095, "weight_percent": 21}, {"shift_eV": -0.026, "weight_percent": 66}]}, "free_electrons": {"with_the_dopant": {"fermi_level_above_the_conduction_edge_eV": 0.299, "fermi_level_above_the_valence_edge_eV": 2.952, "optical_mass_in_electron_masses": 0.938, "unscreened_plasma_energy_eV": 1.16}, "undoped_in_a_uniform_background": {"gap_change_eV": 0.042, "fermi_level_above_the_conduction_edge_eV": 0.317, "optical_mass_in_electron_masses": 0.878, "unscreened_plasma_energy_eV": 1.2}, "undoped_with_rigid_bands": {"fermi_level_above_the_conduction_edge_eV": 0.317, "optical_mass_in_electron_masses": 0.876, "optical_mass_by_axis": {"across c": 0.613, "along c": 6.1}, "unscreened_plasma_energy_eV": 1.2, "states_at_the_fermi_level_per_eV_cm3": 5.3e+21}, "rigid_bands'_change_with_spin_orbit_coupling": {"fermi_level's_depth_eV": 0.0, "optical_mass_percent": 0}}, "band_at_the_fermi_surface": {"slope_over_the_undoped_band's": 0.93, "at_each_pair_of_k_points": [0.97, 0.9, 0.94, 0.94], "with_only_the_seven_nearest_put_down_to_the_array": 0.93, "with_the_array's_own_slowing": 0.91, "weight_kept_percent": 92, "on_the_dopant_percent": 0.1, "on_the_replaced_atom_when_undoped_percent": 0.1}, "scattering_potential_for_electrons_eV_ang3": 30.0}, "TASK, a meta-GGA made for band gaps": {"k_mesh": "4×4×4, shifted off Γ", "spin": "It was run without spin.", "outcome": "Each dopant gives 1 free electron to the host's conduction band, or 9.1×10²⁰ cm⁻³.", "undoped_gap_eV": 2.99, "gap_change_eV": 0.116, "conduction_edge": {"shift_eV": 0.066, "weight_kept_percent": 94, "on_the_dopant_percent": 0.1}, "valence_edge": {"shift_eV": -0.05, "weight_kept_percent": 90, "on_the_dopant_percent": 1.1, "split_between": [{"shift_eV": -0.092, "weight_percent": 24}, {"shift_eV": -0.022, "weight_percent": 62}]}, "free_electrons": {"with_the_dopant": {"fermi_level_above_the_conduction_edge_eV": 0.286, "fermi_level_above_the_valence_edge_eV": 3.392, "optical_mass_in_electron_masses": 0.971, "unscreened_plasma_energy_eV": 1.14}, "undoped_in_a_uniform_background": {"gap_change_eV": 0.05, "fermi_level_above_the_conduction_edge_eV": 0.303, "optical_mass_in_electron_masses": 0.908, "unscreened_plasma_energy_eV": 1.18}, "undoped_with_rigid_bands": {"fermi_level_above_the_conduction_edge_eV": 0.302, "optical_mass_in_electron_masses": 0.909, "optical_mass_by_axis": {"across c": 0.637, "along c": 6.23}, "unscreened_plasma_energy_eV": 1.18, "states_at_the_fermi_level_per_eV_cm3": 5.5e+21}}, "band_at_the_fermi_surface": {"slope_over_the_undoped_band's": 0.94, "at_each_pair_of_k_points": [0.97, 0.91, 0.94, 0.94], "with_only_the_seven_nearest_put_down_to_the_array": 0.93, "with_the_array's_own_slowing": 0.92, "weight_kept_percent": 92, "on_the_dopant_percent": 0.1, "on_the_replaced_atom_when_undoped_percent": 0.0}, "scattering_potential_for_electrons_eV_ang3": 28.0}, "LAK, a meta-GGA made for gaps and bonding": {"k_mesh": "4×4×4, shifted off Γ", "spin": "It was run without spin.", "outcome": "Each dopant gives 1 free electron to the host's conduction band, or 9.1×10²⁰ cm⁻³.", "undoped_gap_eV": 2.745, "gap_change_eV": 0.101, "conduction_edge": {"shift_eV": 0.048, "weight_kept_percent": 94, "on_the_dopant_percent": 0.1}, "valence_edge": {"shift_eV": -0.054, "weight_kept_percent": 91, "on_the_dopant_percent": 0.7, "split_between": [{"shift_eV": -0.098, "weight_percent": 22}, {"shift_eV": -0.026, "weight_percent": 65}]}, "free_electrons": {"with_the_dopant": {"fermi_level_above_the_conduction_edge_eV": 0.29, "fermi_level_above_the_valence_edge_eV": 3.137, "optical_mass_in_electron_masses": 0.967, "unscreened_plasma_energy_eV": 1.14}, "undoped_in_a_uniform_background": {"gap_change_eV": 0.041, "fermi_level_above_the_conduction_edge_eV": 0.308, "optical_mass_in_electron_masses": 0.905, "unscreened_plasma_energy_eV": 1.18}, "undoped_with_rigid_bands": {"fermi_level_above_the_conduction_edge_eV": 0.308, "optical_mass_in_electron_masses": 0.903, "optical_mass_by_axis": {"across c": 0.634, "along c": 6.05}, "unscreened_plasma_energy_eV": 1.18, "states_at_the_fermi_level_per_eV_cm3": 5.4e+21}}, "band_at_the_fermi_surface": {"slope_over_the_undoped_band's": 0.93, "at_each_pair_of_k_points": [0.97, 0.9, 0.94, 0.94], "with_only_the_seven_nearest_put_down_to_the_array": 0.93, "with_the_array's_own_slowing": 0.91, "weight_kept_percent": 92, "on_the_dopant_percent": 0.1, "on_the_replaced_atom_when_undoped_percent": 0.0}, "scattering_potential_for_electrons_eV_ang3": 28.0}, "no_result": {"HSE06": "It wasn't run in this cell."}, "agreement": "The methods agree on the number of free carriers. At the undoped lattice the gap widens in r²SCAN, TASK and LAK. Against the rigid bands', the optical mass changes by no more than 8% in r²SCAN, TASK and LAK."}, "run_times": ["PBEsol relaxation of a doped cell in VASP, 6 runs (96 atoms): 1,103 to 2,282 s each on 8 vCPUs (AMD EPYC, Intel Xeon).", "r²SCAN relaxation of a doped cell in VASP, 3 runs (96 atoms): 2,761 to 6,527 s each on 32 vCPUs (AMD EPYC, Intel Xeon).", "r²SCAN bands of the doped cell in VASP (96 atoms): 2,617 s on 32 vCPUs (Intel Xeon).", "r²SCAN stress of the doped cell in VASP (96 atoms): 4,597 s on 32 vCPUs (AMD EPYC).", "r²SCAN stress of the undoped cell in VASP (96 atoms): 2,787 s on 32 vCPUs (AMD EPYC).", "r²SCAN bands of the undoped cell in VASP (96 atoms): 1,508 s on 32 vCPUs (AMD EPYC).", "r²SCAN bands of the undoped cell with carriers in a uniform background in VASP (96 atoms): 1,446 s on 32 vCPUs (Intel Xeon).", "TASK bands of the doped cell in VASP (96 atoms): 4,178 s on 32 vCPUs (AMD EPYC).", "TASK bands of the undoped cell in VASP (96 atoms): 3,319 s on 32 vCPUs (AMD EPYC).", "TASK bands of the undoped cell with carriers in a uniform background in VASP (96 atoms): 8,910 s on 32 vCPUs (AMD EPYC).", "LAK bands of the doped cell in VASP (96 atoms): 1,763 s on 32 vCPUs (Intel Xeon).", "LAK bands of the undoped cell in VASP (96 atoms): 1,827 s on 32 vCPUs (AMD EPYC).", "LAK bands of the undoped cell with carriers in a uniform background in VASP (96 atoms): 1,691 s on 32 vCPUs (AMD EPYC)."]}